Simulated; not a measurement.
{"formula": "W18O49", "space_group": "P2/m", "property": "relaxed structure and ground state", "method": {"name": "optB88-vdW", "program": "VASP 6.6.1", "in_general": "The crystal is relaxed with density functional theory in VASP, a plane-wave PAW code, using optB88-vdW, a nonlocal van der Waals functional, with spin. DFT starts from a learned potential's guess (PET-MAD or PET-OMat) where that lies near the starting structure, and from the starting structure too where the guess goes far. A few collinear magnetic orders are tried wherever a moment survives, and the relaxation keeps the starting symmetry unless such an order lowers it. All this is at 0 K, for perfectly ordered crystals, without zero-point energy, spin–orbit coupling or a Hubbard U. VASP gives the energies, forces and stresses, and our own optimiser moves the atoms and the cell, with the stress corrected for the finite cutoff.", "caveats": ["This is the oxide that is also written WO₂.₇₂."]}, "values": {"volume_Å3_per_atom": 13.42, "density_g_per_cm3": 7.56, "formation_energy_eV_per_atom": -2.376, "band_gap_eV": 0.0, "magnetic_order": "none"}, "structure": {"cell": {"a": 14.134, "b": 3.811, "c": 17.83, "beta": 110.57}, "sites": [["W", "2m", 0.0246, 0, 0.7761], ["W", "2m", 0.071, 0, 0.5726], ["W", "2m", 0.1245, 0, 0.0863], ["W", "2m", 0.2, 0, 0.4137], ["W", "2m", 0.2461, 0, 0.7557], ["W", "2m", 0.2848, 0, 0.9526], ["W", "2m", 0.3524, 0, 0.2788], ["W", "2m", 0.3683, 0, 0.6274], ["W", "2m", 0.4944, 0, 0.8583], ["O", "1a", 0, 0, 0], ["O", "2m", 0.0348, 0, 0.1488], ["O", "2m", 0.084, 0, 0.4628], ["O", "2m", 0.0921, 0, 0.3122], ["O", "2m", 0.097, 0, 0.6935], ["O", "2m", 0.1753, 0, 0.8408], ["O", "2m", 0.2066, 0, 0.0159], ["O", "2m", 0.2337, 0, 0.1878], ["O", "2m", 0.2249, 0, 0.6357], ["O", "2m", 0.2909, 0, 0.3582], ["O", "2m", 0.3043, 0, 0.5174], ["O", "2m", 0.3551, 0, 0.8686], ["O", "2m", 0.3827, 0, 0.7447], ["O", "2m", 0.4174, 0, 0.194], ["O", "2m", 0.413, 0, 0.0349], ["O", "2m", 0.4948, 0, 0.3529], ["O", "2n", 0.0327, 0.5, 0.7771], ["O", "2n", 0.0732, 0.5, 0.5756], ["O", "2n", 0.1275, 0.5, 0.0863], ["O", "2n", 0.1963, 0.5, 0.4167], ["O", "2n", 0.246, 0.5, 0.7566], ["O", "2n", 0.2844, 0.5, 0.9482], ["O", "2n", 0.3567, 0.5, 0.2804], ["O", "2n", 0.3656, 0.5, 0.6301], ["O", "2n", 0.4872, 0.5, 0.8605]], "relaxed_in": "optB88-vdW", "starting_structure": "a calculated one from the Materials Project", "before_relaxation": {"space_group": "P2/m", "cell": {"a": 14.199, "b": 3.859, "c": 18.287, "beta": 109.71}, "sites": [["W", "2m", 0.0254, 0, 0.7766], ["W", "2m", 0.083, 0, 0.5834], ["W", "2m", 0.1252, 0, 0.0849], ["W", "2m", 0.1921, 0, 0.4176], ["W", "2m", 0.2537, 0, 0.7605], ["W", "2m", 0.2865, 0, 0.9506], ["W", "2m", 0.3449, 0, 0.2797], ["W", "2m", 0.3725, 0, 0.6277], ["W", "2m", 0.4998, 0, 0.8568], ["O", "1a", 0, 0, 0], ["O", "2m", 0.0289, 0, 0.146], ["O", "2m", 0.0738, 0, 0.4687], ["O", "2m", 0.0862, 0, 0.312], ["O", "2m", 0.105, 0, 0.6998], ["O", "2m", 0.1756, 0, 0.8413], ["O", "2m", 0.2067, 0, 0.0231], ["O", "2m", 0.2267, 0, 0.1898], ["O", "2m", 0.2336, 0, 0.6398], ["O", "2m", 0.2896, 0, 0.3589], ["O", "2m", 0.3081, 0, 0.5215], ["O", "2m", 0.3619, 0, 0.8711], ["O", "2m", 0.3891, 0, 0.7455], ["O", "2m", 0.4115, 0, 0.1961], ["O", "2m", 0.4145, 0, 0.0414], ["O", "2m", 0.4882, 0, 0.3512], ["O", "2n", 0.0338, 0.5, 0.7772], ["O", "2n", 0.0812, 0.5, 0.5835], ["O", "2n", 0.1251, 0.5, 0.0878], ["O", "2n", 0.1899, 0.5, 0.4208], ["O", "2n", 0.2527, 0.5, 0.7606], ["O", "2n", 0.2853, 0.5, 0.9495], ["O", "2n", 0.3498, 0.5, 0.2793], ["O", "2n", 0.3721, 0.5, 0.6322], ["O", "2n", 0.4906, 0.5, 0.8563]]}}, "measured": ["Measured at an unlisted temperature: a = 14.028 Å, b = 3.783 Å, c = 17.704 Å and β = 110.59° (Lamire et al., Revue de Chimie Minerale 24, 369, 1987; COD 1001678). The relaxed volume is 2.2% larger. In the measured cell, the relaxed fractional coordinates put every atom within 0.05 Å of its measured place."], "notes_on_the_results": {"notes": ["Relaxed W₁₈O₄₉: space group P2/m, 67 atoms in the primitive cell, 13.42 Å³ per atom, 7.56 g/cm³", "Neighbours: W1, W3, W4, W6, W7, W8 and W9 have 6 O at 1.80 to 2.11 Å [WO₆ octahedron, uneven bonds, angles 70 to 107°]. W2 has 6 O at 1.91 to 2.07 Å and 1 W at 2.66 Å [WO₆ octahedron, angles 70 to 99°]. W5 has 7 O at 1.91 to 2.09 Å [WO₇ pentagonal bipyramid]. O1, O2, O4, O7, O8, O10, O11, O15, O17, O18, O19, O20, O21, O22, O23, O24 and O25 have 2 W at 1.81 to 1.99 Å (156 to 180° apart). O3, O5, O6, O9 and O12 have 3 W at 2.01 to 2.11 Å. O13 has 3 W (1 at 2.01, 1 at 2.03 and 1 at 2.08 Å). O14 has 2 W at 1.80 and 2.03 Å (165° apart). O16 has 2 W at 1.84 and 1.98 Å (152° apart).", "DFT ends in this structure both from the starting structure and from a learned potential's guess.", "Formation energy: −2.376 eV per atom, from bcc W (space group Im-3m) and O₂ molecules.", "Magnetism: no moments. No lower state came from starting with parallel or opposed spins. A doubled cell would be over our limit of 80 atoms, and so spins that are one cell apart couldn't be opposed, as in W–W pairs at 3.81 Å. Moments that survive only when those are opposed would have been missed.", "Band gap (optB88-vdW): none, so it is a metal. Its Fermi level lies about 1.0 eV above a gap of about 0.7 eV, with 10 electrons between them for every 67 atoms. The density of states at the Fermi level, averaged over about 0.1 eV, is 0.19 per eV per atom."]}, "run_times": {"this_calculation": ["The learned potential PET-MAD, first guess at the structure, which DFT may not use (67 atoms): 29 s on 4 vCPUs (Intel Xeon).", "VASP, optB88-vdW single point, 11 runs (67 atoms): from 9.2 min (6 k-points, spin-polarised, light settings) to 32 min (64 k-points) on 32 vCPUs, summing to 3.1 h.", "The learned potential PET-OMat, finite-difference Hessian to precondition DFT's relaxation, 3 runs (67 atoms): 28 to 33 s each on 4 vCPUs, summing to 90 s.", "VASP, optB88-vdW relaxation, 3 runs (67 atoms): from 91 min (12 k-points, 10 steps) to 3.0 h (64 k-points, 5 steps) on 32 vCPUs, summing to 6.4 h.", "VASP, optB88-vdW single point with band energies (67 atoms, 60 k-points, bands at 57 k-points): 81 min on 32 vCPUs (AMD EPYC).", "Together these used 345 vCPU-hours."]}}